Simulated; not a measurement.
{"formula": "RbBiS2", "space_group": "R-3m", "property": "shifts of the vibrations at Γ with pressure", "method": {"name": "harmonic modes at Γ, from force constants by displacements in r²SCAN+rVV10, in cells with 2% less and more volume, with the shape and atoms relaxed", "program": "The DFT code, with our own scripts for the modes and their slopes", "known_error": "In our tests on 14 insulators without moments, half of 62 measured slopes, all under 10 cm⁻¹ per GPa, were met within 0.4, and nine in ten within 1.1."}, "notes": ["A Grüneisen parameter is −d ln ν/d ln V, and a slope is that times the frequency over the bulk modulus, both at zero pressure and 0 K.", "In our tests, two codes' Grüneisen parameters differed by up to 0.15 for lines above 170 cm⁻¹, and mostly by up to 0.4 for those from 90 to 150, and none under 90 was compared. For a line near 90 cm⁻¹ that pressure softens fast, they were −5.9 and −4.4.", "Polar modes are taken at their transverse frequencies.", "The vibrations are calculated without spin–orbit coupling, which can shift them with such heavy atoms.", "The remaining notes are on the crystal's structure and ground state.", "Without spin–orbit coupling, the gap in r²SCAN+rVV10 of a compound of Pb, Bi or Po can be far wider than the real one, as it is in PbTe and Bi₂Te₃.", "With spin–orbit coupling a gap in r²SCAN+rVV10 is usually too narrow, so it needn't be nearer the real one than the gap without."], "caution": "The crystal's structure or ground state is in some doubt; see the notes after the results.", "values": {"highest_mode_slope_cm-1_per_GPa": 6.1, "highest_mode_gruneisen_parameter": 1.05, "least_gruneisen_parameter_of_modes_from_50_cm-1": 1.04, "modes": [{"frequency_cm-1": 51, "symmetry": "Eu", "allowed_in": "infrared", "gruneisen_parameter": 3.9, "slope_cm-1_per_GPa": 4.4, "kinetic_energy_and_motion": "Rb 56%, Bi 38%"}, {"frequency_cm-1": 113, "symmetry": "A2u", "allowed_in": "infrared", "gruneisen_parameter": 2.5, "slope_cm-1_per_GPa": 6.4, "kinetic_energy_and_motion": "Rb 76%, Bi 21%"}, {"frequency_cm-1": 125, "symmetry": "Eu", "allowed_in": "infrared", "gruneisen_parameter": 3.3, "slope_cm-1_per_GPa": 9.4, "kinetic_energy_and_motion": "S 76%, Rb 21%; stretches Bi–S"}, {"frequency_cm-1": 215, "symmetry": "Eg", "allowed_in": "Raman", "gruneisen_parameter": 1.04, "slope_cm-1_per_GPa": 5.1, "kinetic_energy_and_motion": "S 100%; stretches Bi–S"}, {"frequency_cm-1": 225, "symmetry": "A2u", "allowed_in": "infrared", "gruneisen_parameter": 1.35, "slope_cm-1_per_GPa": 6.8, "kinetic_energy_and_motion": "S 79%, Bi 21%; stretches Bi–S"}, {"frequency_cm-1": 257, "symmetry": "A1g", "allowed_in": "Raman", "gruneisen_parameter": 1.05, "slope_cm-1_per_GPa": 6.1, "kinetic_energy_and_motion": "S 100%"}], "bulk_modulus_GPa": 44, "percent_change_of_axes_for_1_percent_of_volume": {"a": 0.33, "c": 0.33}}, "structure": {"cell": {"a": 4.131, "c": 23.009}, "sites": [["Rb", "3a", 0, 0, 0], ["Bi", "3b", 0, 0, 0.5], ["S", "6c", 0, 0, 0.2345]], "relaxed_in": "r²SCAN+rVV10", "starting_structure": "a calculated one from the Materials Project"}, "ground_state": {"method": "r²SCAN+rVV10", "program": "dft", "energy_above_hull_meV_per_atom": 0, "magnetic_order": "none"}, "notes_on_the_results": {"notes": ["A separate calculation of its harmonic spectrum, by frozen waves, found no imaginary mode at its own wavevectors.", "The remaining notes are on the crystal's structure and ground state.", "Learned potentials relaxed some other structures of this formula and put them higher, and DFT didn't calculate them, so one may still be lower."]}, "run_times": {"this_property": ["r²SCAN+rVV10 relaxation in a fixed cell, 5 runs (4 atoms, 392 k-points): from 7 s (2 steps) to 13 s (3 steps) on 4 vCPUs (AMD EPYC), summing to 55 s.", "r²SCAN+rVV10 finite-difference Γ-point phonons with their ground state, 3 runs (4 atoms, 196 k-points): 8 to 13 s each on 16 vCPUs, summing to 32 s.", "Together these used 12 vCPU-minutes."]}}